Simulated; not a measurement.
{"formula": "Hf3RhZn2", "space_group": "P4/mmm", "property": "plasma frequency and Fermi velocity", "method": {"name": "r²SCAN", "program": "The DFT code and BoltzTraP2 26.3.1", "known_error": "In our tests on 28 metals, its plasma frequencies missed the measured ones by 13% in the median and were mostly too high, most of all in the magnets Fe and FeSn, at 1.7 and 2.6 times the measured."}, "notes": ["BoltzTraP2 interpolated the bands from 1200 irreducible k-points. The sums over the Fermi surface are at 300 K, without spin–orbit coupling. The plasma frequency is Drude's, unscreened. All electrons are taken to have one mean free path λ, which isn't calculated. Correlations that make electrons heavier are left out."], "values": {"plasma_frequency_eV": 3.44, "rms_fermi_velocity_1e5_m_per_s": 4.52, "resistivity_times_mean_free_path_1e-16_ohm_m2": 19.4, "lowest_plasma_frequency_eV": 2.8, "highest_plasma_frequency_eV": 3.73, "resistivity_times_mean_free_path_along_best_axis_1e-16_ohm_m2": 16.7, "resistivity_times_mean_free_path_along_worst_axis_1e-16_ohm_m2": 29.1}, "structure": {"cell": {"a": 3.309, "c": 9.591}, "sites": [["Hf", "1a", 0, 0, 0], ["Hf", "2g", 0, 0, 0.3373], ["Rh", "1d", 0.5, 0.5, 0.5], ["Zn", "2h", 0.5, 0.5, 0.1681]], "relaxed_in": "r²SCAN", "starting_structure": "a calculated one from the Alexandria database"}, "ground_state": {"method": "r²SCAN", "program": "dft", "energy_above_hull_meV_per_atom": 31, "magnetic_order": "none"}, "notes_on_the_results": {"notes": ["The plasma frequency is 3.73 eV in the ab plane and 2.80 along c, with a root mean square of 3.44. On their own k-mesh, these sums have 0.39 states per eV and atom at the Fermi level.", "The resistivity times λ is 16.7 × 10⁻¹⁶ Ω m² in the ab plane and 29.1 along c, with a harmonic mean of 19.4."]}, "run_times": {"this_property": ["r²SCAN single point with band energies, 5 runs (6 atoms, 432 k-points): from 15 s (bands at 84 k-points) to 26 s (bands at 192 k-points) on 4 vCPUs (AMD EPYC), summing to 97 s.", "r²SCAN single point with band energies, 2 runs (6 atoms, 432 k-points): 12 s (bands at 462 k-points) and 16 s (bands at 1,200 k-points) on 16 vCPUs (AMD EPYC).", "BoltzTraP2, band interpolation and Boltzmann transport, 4 runs (6 atoms, 5 bands): from 3 s (84 irreducible k-points) to 10 s (1,200 irreducible k-points) on 4 vCPUs (Intel Xeon), summing to 22 s.", "Together these used 15 vCPU-minutes."]}}